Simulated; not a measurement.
{"formula": "Ca2OsO6", "space_group": "P4_2/mnm", "property": "lattice thermal conductivity", "of": {"temperature_K": 600}, "method": {"name": "the phonons' Boltzmann equation by relaxation times, with three-phonon and isotope scattering, and wave-like tunnelling between branches, on forces from r²SCAN", "program": "The DFT code and phono3py 4.13, with our own scripts for the force constants", "known_error": "In our tests near 300 K, some in PBEsol, crystals that were too anharmonic for this method or had imaginary modes came out at 0.3 to 4 times the measured value."}, "notes": ["The crystal is taken as perfectly ordered, and any mixing of its elements on one kind of site, as in a solid solution, would usually lower the conductivity, and greatly if their masses differ widely.", "An element's sites are numbered in the order in which the structure lists them.", "The values leave out spin–orbit coupling.", "The remaining notes are on the crystal's structure and ground state.", "The gap in r²SCAN is typically 20 to 30% too narrow, by our tests."], "caution": "Some of these results are doubtful; see the notes after them.", "values": {"conductivity_W_per_m_K": null}, "structure": {"cell": {"a": 5, "c": 9.883}, "sites": [["Ca", "4e", 0, 0, 0.3319], ["Os", "2a", 0, 0, 0], ["O", "4f", 0.2605, 0.2605, 0], ["O", "8j", 0.3194, 0.3194, 0.3649]], "relaxed_in": "r²SCAN", "starting_structure": "a calculated one from the Open Quantum Materials Database"}, "ground_state": {"method": "r²SCAN", "program": "dft", "energy_above_hull_meV_per_atom": 0, "magnetic_order": "none"}, "notes_on_the_results": {"notes": ["The conductivity isn't settled, since the fitted force constants give imaginary phonons, among them one of 0.9i cm⁻¹ at M (in the Brillouin zone of P4_2/mnm), with 51% of its kinetic energy on O (31% on O2 and 20% on O1) and 49% on Ca, which may be the fit's error or a real instability.", "With the imaginary modes simply left out, phono3py gives 2.3 W/(m K) at 600 K, as a mean over directions, with principal values from 2.0 to 2.5. That is by relaxation times and tunnelling, and without four-phonon scattering. It may be far off, and counts as no value. In our test in DFT, five real crystals with modes of up to 110i cm⁻¹ came out at 0.3 to 1.9 times their measured conductivities.", "A separate calculation of its harmonic spectrum, by frozen waves, found no imaginary mode at its own wavevectors."]}, "run_times": {"this_property": ["Drawing of randomly displaced supercells: 2 s on 4 vCPUs (Intel Xeon).", "r²SCAN single point, 11 runs: from 6 s (54 atoms, 12 k-points) to 23 s (90 atoms, 12 k-points) on 16 vCPUs, summing to 2.6 min.", "r²SCAN single point, 56 runs: from 19 s (54 atoms, 12 k-points) to 2.0 min (90 atoms, 8 k-points) on 4 vCPUs, summing to 46 min.", "r²SCAN single point, 3 runs: from 3 s (72 atoms, 2×2×2 k-mesh) to 4 s (90 atoms, 2×2×2 k-mesh) on one H100 GPU, summing to 10 s.", "r²SCAN DFPT permittivity and Born charges with their ground state (18 atoms, 100 k-points, further k-points of its own for the field's response): 5 s on one H100 GPU.", "phono3py, harmonic phonons, after a fit of force constants to given forces (18 atoms, 405 q-points): 28 s on 16 vCPUs (AMD EPYC).", "phono3py, phonon Boltzmann transport by relaxation times with three-phonon scattering, after a fit of force constants to given forces (18 atoms, 405 q-points): 69 s on 16 vCPUs (AMD EPYC).", "Together these used 4.2 vCPU-hours and 15 s of an H100."]}}